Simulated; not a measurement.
{"formula": "CaLa2Y3Te6", "space_group": "C2/m", "property": "orbital make-up of the electronic states", "method": {"name": "r²SCAN+rVV10, with Löwdin's projections of the states", "program": "our DFT code", "known_error": "In our tests on 61 crystals, our DFT code and VASP agreed within 0.05 eV on a centre and 1 point on a share nine times in ten, but another choice of orbitals often changes a share by 10 to 60% of itself, and typically moves a centre by 0.1 eV, or by 0.3 for an early metal's d and 0.7 for a metal's p."}, "notes": ["Our DFT code projects the states on free atoms' orbitals, made orthogonal by Löwdin's method, and our own script averages over energy, so counts and shares are approximate.", "A shell's centre is the mean energy of the middle 80% of its filled states, over all its element's atoms, and its marks are the means around their 10% and 90% points. Its count includes its share of the bonds, so a formally empty shell has one too.", "Energies are from the Fermi level, and states are counted down to −12 eV, or −17 for La 5d, Y 4d, Te 5s and Te 5p. A shell may have gaps between its marks, so its centre is a mean and needn't be a level. Weight in a distant band can pull a mark far out, and the centre too.", "Densities of states are of both spins, and are converged to about 5%, except beside narrow peaks and in dips. Those at the Fermi level are averaged over about 0.1 eV, so beside a steep edge they take in its tail.", "The rest of the states lies in shells that aren't named, such as most elements' outer s, or in no orbital, as between the atoms. Most metals' empty p shells aren't projected on, so their neighbours' counts and shares take in part of that weight.", "The empty d shell of Ca is projected on for the shares, and not for the counts.", "The d shells of Ca, La and Y are wide enough to take in part of the neighbours' states, so their weight in the filled states and at the Fermi level can be too high.", "The f shell of La is empty in the free atom, so its count is mixed in from other states, and its weight in the filled states and at the Fermi level depends much on the projection.", "These states are calculated without spin–orbit coupling, which would split Te 5p."], "values": {"filled_shells": {"La 5d": {"electrons_per_atom": 2.3, "centre_eV": null, "lower_mark_eV": null, "upper_mark_eV": -0.3}, "La 4f": {"electrons_per_atom": 0.2, "centre_eV": -1.98, "lower_mark_eV": -4.5, "upper_mark_eV": -0.1}, "Y 4d": {"electrons_per_atom": 2.2, "centre_eV": null, "lower_mark_eV": null, "upper_mark_eV": -0.3}, "Te 5s": {"electrons_per_atom": 1.6, "centre_eV": -12.61, "lower_mark_eV": -13.0, "upper_mark_eV": -12.4}, "Te 5p": {"electrons_per_atom": 4.6, "centre_eV": -4.31, "lower_mark_eV": -5.5, "upper_mark_eV": -3.4}}, "states_at_the_fermi_level_per_eV_per_atom": 0.56, "mean_states_per_eV_per_atom_in_ranges_from_the_fermi_level": {"−1.5 to 0 eV": 0.27, "−0.3 to 0 eV": 0.43, "0 to 0.3 eV": 0.6, "0 to 1.5 eV": 1.49}, "shares_at_the_fermi_level_percent": {"Y 4d": 46, "La 5d": 28, "La 4f": 8, "Te 5p": 6, "Ca 3d": 4, "Te 5s": 1, "the rest": 8}, "states_at_the_fermi_level_per_eV_per_atom_of_its_element": {"Ca 3d": 0.3, "La 5d": 0.93, "La 4f": 0.26, "Y 4d": 1.03, "Te 5s": 0.006, "Te 5p": 0.071}}, "structure": {"cell": {"a": 19.395, "b": 4.417, "c": 8.91, "beta": 103.53}, "sites": [["Ca", "2a", 0, 0, 0], ["La", "4i", 0.3284, 0, 0.6601], ["Y", "2c", 0, 0, 0.5], ["Y", "4i", 0.3291, 0, 0.1696], ["Te", "4i", 0.1601, 0, 0.5915], ["Te", "4i", 0.1653, 0, 0.0704], ["Te", "4i", 0.4967, 0, 0.2506]], "relaxed_in": "r²SCAN+rVV10", "starting_structure": "a calculated one from the Alexandria database"}, "ground_state": {"method": "r²SCAN+rVV10", "program": "our DFT code", "energy_above_hull_meV_per_atom": 17, "magnetic_order": "none"}, "notes_on_the_results": {"notes": ["Part of La 5d lies far down, among the s bands, which pull its lower mark down to −8.7 eV, and can pull its centre too, which comes out at −3.04 eV, so neither is given as a value.", "Part of Y 4d lies far down, among the s bands, which pull its lower mark down to −9.1 eV, and can pull its centre too, which comes out at −3.35 eV, so neither is given as a value.", "Within 1.5 eV of the Fermi level the density of states, per eV and atom and averaged over about 0.1 eV, is highest (4.78) at +1.45 eV. Within 1.5 eV of the Fermi level it is lowest (0.067) at the lower end of that range."]}, "run_times": {"this_property": ["Our DFT code, r²SCAN+rVV10 single point with density of states, 2 runs (12 atoms, 256 k-points, 1,800-point k-mesh for the density of states): 1.8 to 2.1 min each on 16 vCPUs (AMD EPYC).", "Of these, the runs added for the analysis of the shells (methods run: r²SCAN+rVV10) used 33 vCPU-minutes.", "Of these, the runs added for the analysis of the Fermi level (methods run: r²SCAN+rVV10) used 29 vCPU-minutes.", "A calculation may also rest on runs that weren't added for it."]}}